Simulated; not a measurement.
{"formula": "Zr6FeAu2", "space_group": "P-62m", "property": "magnetic moments under pressure", "method": {"name": "r²SCAN, from cells of slightly less and more volume with the shape and atoms relaxed, at 0 K", "program": "dft", "known_error": "In our tests of r²SCAN on three strongly magnetic metals, the net moment's fall with pressure was within 12% of the measured one in two of them, but three times too small in YFe₂, and in 29 crystals whose d ln m/d ln V was 1 or more, another meta-GGA found no magnetic order in half, and typically differed by a factor of two in the rest."}, "notes": ["The values leave out spin–orbit coupling.", "The remaining notes are on the crystal's structure and ground state.", "r²SCAN puts the magnetic metals Cr, Fe and Co too low in energy beside many of their compounds, so one that has been made can seem unstable, most of all where that element is among its competing phases."], "caution": "Some of these results are doubtful; see the notes after them.", "structure": {"cell": {"a": 7.872, "c": 3.395}, "sites": [["Zr", "3f", 0.4008, 0, 0], ["Zr", "3g", 0.7591, 0, 0.5], ["Fe", "1a", 0, 0, 0], ["Au", "2d", "1/3", "2/3", 0.5]], "relaxed_in": "r²SCAN", "starting_structure": "a calculated one from the Alexandria database"}, "values": {"log_moment_slope_with_log_volume": null, "hydrostatic_bulk_modulus_GPa": 110}, "ground_state": {"method": "r²SCAN", "program": "dft", "energy_above_hull_meV_per_atom": 78, "magnetic_order": "ferrimagnetic", "kind_of_order_is_decided_in_this_method": false}, "notes_on_the_results": {"notes": ["With 2% less and more volume (steps of 0.02 in ln V), and the shape and atoms relaxed, in the same magnetic order, the pressure changes by +2.28 and −2.14 GPa, which is a bulk modulus of 110 GPa. Each 1% of volume changes a by 0.30% and c by 0.40%.", "The integral of the spin density's size, which is 0.22 μB per atom, changes by −61.70% when squeezed and by +32.03% when stretched. Those make no single slope, as where the spin state changes. The squeezed side alone gives a d ln m/d ln V of 30.85 and the stretched side 16.01, and neither counts as a result.", "The remaining notes are on the crystal's structure and ground state.", "The magnetic order is undecided, since the lowest states are too close to rank with confidence. DFT often gives a metal weak moments that the real one lacks, so this one's may not be real."]}, "run_times": {"this_property": ["r²SCAN relaxation in a fixed cell, 9 runs (9 atoms, 735 k-points, spin-polarised, 3 steps): 36 to 68 s each on 16 vCPUs, summing to 7.9 min."]}}